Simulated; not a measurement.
{"material": "amorphous Ge₀.₉La₀.₁O₁.₄₂N₀.₃₅ on GaN", "family": "amorphous insulators on GaN and silicon carbide", "design": {"channel": "GaN", "host": "Ge", "guest": "La", "share": 0.1, "nitrogen": 0.2}, "what": "band alignment of amorphous Ge₀.₉La₀.₁O₁.₄₂N₀.₃₅ on GaN(0001)", "method": "The line-up is the mean of 10 stacks in r²SCAN, and the insulator's edges are the median of 6 vibrating cells in dielectric-dependent PBE0. All were quenched with the learned potential PET-MAD. The channel's edges are HSE06's, with spin–orbit coupling. The code is our DFT code, but for the channel's lattice and spin–orbit shift and the permittivity, which are VASP's. The interfaces are abrupt, with no interlayer. A stack has a gap if r²SCAN gives it over 0.3 eV at its one k-point. The others are averaged in, and the barriers are unsound if they are the majority. The optical permittivity is from r²SCAN in VASP.", "check_against_measurements": {"summary": "Barriers for holes were compared with 18 photoemission values from three groups, mostly of simple oxides on GaN. A change of insulator within one group's values was 0.63 eV off, against 1.03 eV for predicting no change, but among the metal oxides alone it was hardly better than predicting no change. Barriers for electrons failed the same check (1.6 eV off, no better than no change), and oxynitrides, the interface's own dipole and the other properties are unchecked.", "properties": {"barrier for holes": {"bar": "missed, with an error in a change of 0.63 eV, where 0.5 was allowed and predicting no change gives 1.03", "least_change_taken_as_resolved": "0.65 eV"}}, "failed": {"barrier for electrons": "an error in a change of 1.63 eV, against a bar of 0.50 and 1.60 for predicting no change"}}, "known_limit": "Against 12 measured cases on GaN and SiC, ten of this method's conduction edges were within about 0.8 eV, as often high as low. MgO's was about 3 eV too low, and that of an oxide of Al and Ti 1.5 eV too high. So a change in the barrier for electrons between insulators was no better than predicting none.", "caveats": ["By our own rule, a cell is partly crystallised if its cations' strongest Bragg peak is over half a perfect crystal's. Glassy ones have 0.15 to 0.4 of it, and some lie between.", "The hybrid's gaps of these glasses can miss those of real films by about 2 eV either way. Silica's is 9.9 eV against a measured 8.9 (Afanas'ev and Stesmans, 2000), and MgO's barriers on GaN are 2.3 eV for holes and 0.1 for electrons, against a measured 1.2 and 2.8 (Supardan and colleagues, 2019)."], "percent_of_stacks_with_a_gap": 60.0, "channel_gap_ev": 3.154, "values": {"electron_barrier_ev": 0.858, "hole_barrier_ev": 1.014, "insulator_gap_ev": 5.026, "density_g_cm3": 4.255, "optical_permittivity": 3.203}, "standard_errors_of_sampling": {"electron_barrier_ev": 0.162, "hole_barrier_ev": 0.177, "insulator_gap_ev": 0.067, "density_g_cm3": 0.081, "optical_permittivity": 0.04}, "partly_crystallised_but_counted_with_the_rest": {"stacks": "0 of 10", "cells_of_the_glass": "0 of 6"}, "definitions": "The barrier for holes is the channel's valence edge less the insulator's, and that for electrons is the insulator's conduction edge less the channel's. By our own rule, the glass's valence edge passes over one filled level for every 20 anions, which in oxides usually puts it 0.2 to 0.7 eV under the highest, and with nitrogen can put it further. Its conduction edge passes over up to as many empty levels that are spread over fewer than ten atoms.", "run_times": ["r²SCAN and HSE06 on the channel's crystal in our DFT code (4 atoms): 11 s on 16 vCPUs (Intel Xeon).", "melt, quench and vibrations of the glass with PET-MAD, 6 runs (111 atoms): 2,369 to 2,764 s each on 4 vCPUs (AMD EPYC).", "r²SCAN relaxation of the glass in our DFT code, 6 runs (111 atoms): 261 to 869 s each on 16 vCPUs (AMD EPYC, Intel Xeon).", "levels of the glass in our DFT code, once with HSE06 and twice with dielectric-dependent PBE0, 6 runs (111 atoms): 520 to 758 s each on 16 vCPUs (AMD EPYC, Intel Xeon).", "melt and quench of the insulator on the channel with PET-MAD, 10 runs (290 atoms): 1,099 to 2,039 s each on 16 vCPUs (AMD EPYC).", "r²SCAN relaxation of the stack in our DFT code, 10 runs (380 atoms): 411 to 968 s each on 16 vCPUs (AMD EPYC, Intel Xeon)."]}